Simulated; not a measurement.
{"formula": "C6H12CaMnO12", "space_group": "C2/c", "property": "surface energy and band edges", "of": {"face": "(1 1 -1)", "termination": "H (out of CaCH2O), with O at 0.41 Å, HO (out of H2O) at 0.59 Å, H (out of H2O) at 0.85 Å, CaCHO (out of CaCH2O) at 1.54 Å and HO at 1.72 Å beneath it as cut"}, "method": {"name": "r²SCAN+U+rVV10 (U = 1.7 eV on Mn) on a slab, with HSE06 for the band edges that are marked so", "program": "dft", "known_error": "Magnets with a gap are untested, and on ten faces of other crystals ionisation energies were on average 0.8 eV too low in r²SCAN and 0.4 eV off in HSE06, and up to 1.7 and 1.1 too low. No slab in those tests had a U."}, "notes": ["The slab was started in the crystal's magnetic order, and no other was tried at the face.", "The band edges are the crystal's own, and leave out the face's states in the gap.", "Layers, chains or molecules can stay where the learned potential left them, with forces under the limit, so the outer atoms' moves are unsure.", "The moments are sizes, for each element's outermost atoms, however deep those lie. Each is within a sphere whose radius is about 0.4 of its atom's shortest bond, so a change in that bond at the face changes the value by that alone.", "The cut isn't flat, but goes round some atoms.", "The cut breaks 4.3 Ca–O (2.38 Å) bonds per nm², besides 6.5 H···O (1.79 to 1.82 Å) hydrogen bonds, for the two new faces together.", "With a U, the d or f electrons at a face may have several states, and no other was sought.", "The slab is bare and stoichiometric. A learned potential (PET-OMat) chose its cut and starting positions, from which r²SCAN+U+rVV10 relaxed it, with its middle held. A reconstruction may have been missed.", "The remaining notes are on the crystal's structure and ground state.", "In our tests on oxides of divalent Mn or Ni, the gap in r²SCAN with a U was mostly too narrow, by up to 1.8 eV.", "r²SCAN+U+rVV10 can choose the wrong magnetic order, or give one to a crystal that really has none."], "caution": "Some of these results are doubtful; see the notes after them.", "structure": {"cell": {"a": 13.504, "b": 7.529, "c": 13.165, "beta": 119.27}, "sites": [["Ca", "4e", 0, 0.117, 0.25], ["Mn", "4c", 0.25, 0.25, 0], ["H", "8f", 0.0344, 0.1983, 0.9738], ["H", "8f", 0.0952, 0.3055, 0.0904], ["H", "8f", 0.119, 0.3872, 0.6246], ["H", "8f", 0.1482, 0.3231, 0.445], ["H", "8f", 0.1647, 0.1406, 0.5087], ["H", "8f", 0.2542, 0.3399, 0.7442], ["C", "8f", 0.1248, 0.175, 0.7348], ["C", "8f", 0.1559, 0.4912, 0.2869], ["C", "8f", 0.1639, 0.3553, 0.717], ["O", "8f", 0.0702, 0.0771, 0.6478], ["O", "8f", 0.1088, 0.2155, 0.4478], ["O", "8f", 0.0992, 0.2763, 0.0201], ["O", "8f", 0.1089, 0.3516, 0.2323], ["O", "8f", 0.1484, 0.1224, 0.8361], ["O", "8f", 0.1993, 0.4943, 0.8965]], "relaxed_in": "r²SCAN+U+rVV10 (U = 1.7 eV on Mn)", "starting_structure": "a measured one from the Crystallography Open Database", "slab": {"atoms": 192, "thickness_A": 18.9, "surface_cell": {"a": 7.73, "b": 12.09, "gamma": 82.6}}}, "values": {"surface_energy_J_per_m2": 0.48, "ionisation_energy_eV": 5.83, "electron_affinity_eV": 2.58, "ionisation_energy_hse06_eV": 6.59, "electron_affinity_hse06_eV": 2.1, "gap_at_face_eV": 2.76, "filled_surface_states_above_valence_top_eV": 0.49, "tensile_surface_stress_averaged_over_directions_N_per_m": 0.2, "outer_atoms_move_out_from_slab_middle_A": {"H": 0.25}, "moment_within_spheres_of_topmost_atoms_μB": {"Mn": 4.2}, "their_moment_within_spheres_in_the_crystal_μB": {"Mn": 4.26}}, "ground_state": {"method": "r²SCAN+U+rVV10", "program": "dft", "energy_above_hull_meV_per_atom": 71, "magnetic_order": "ferromagnetic", "kind_of_order_is_decided_in_this_method": false}, "notes_on_the_results": {"notes": ["Relaxing moves O atoms by up to 1.9 Å, so the values are of a face that has rearranged, and may no longer end as it was cut.", "The remaining notes are on the crystal's structure and ground state.", "The magnetic order is undecided, since the lowest states are too close to rank with confidence.", "The gap depends on the order: in r²SCAN+U+rVV10 and on the same k-points, another state, with opposed spins and no net moment, has a gap that is 0.05 eV wider."]}, "run_times": {"this_property": ["The learned potential PET-OMat, first guess at the structure, which DFT may not use (64 atoms): 23 s on 4 vCPUs (AMD EPYC).", "The learned potential PET-OMat, screening and relaxations of candidate slabs, 6 runs: from 9 s (at most 96 atoms) to 28 min (at most 200 atoms, 12 faces) on 16 vCPUs (AMD EPYC), summing to 55 min.", "r²SCAN+U+rVV10 relaxation in a fixed cell, 6 runs (spin-polarised, cell with vacuum): from 2.3 min (128 atoms, 6 k-points, 9 steps) to 7.4 min (320 atoms, 4 k-points, 9 steps) on 16 vCPUs (AMD EPYC), summing to 28 min.", "r²SCAN+U+rVV10 single point, 12 runs (spin-polarised): from 22 s (64 atoms, 24 k-points) to 3.5 min (320 atoms, 4 k-points, cell with vacuum) on 16 vCPUs (AMD EPYC), summing to 14 min.", "r²SCAN+U+rVV10 single point with band energies, 4 runs (spin-polarised): from 13 s (64 atoms, 12 k-points, bands at 1 k-point) to 11 min (320 atoms, 4 k-points, bands at 14 k-points, cell with vacuum) on 16 vCPUs (AMD EPYC), summing to 20 min.", "HSE06 single point with band energies (64 atoms, 12 k-points, bands at 2 k-points, spin-polarised): 65 s on 16 vCPUs (AMD EPYC).", "HSE06 single point, 3 runs (spin-polarised, cell with vacuum): from 2.3 min (128 atoms, 2 k-points) to 3.6 min (192 atoms, 1 k-point) on 16 vCPUs (AMD EPYC), summing to 8.6 min.", "Together these used 34 vCPU-hours.", "These runs were for 3 cuts of its faces together."]}}